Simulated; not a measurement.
{"formula": "NiMnPdS4", "space_group": "Imma", "property": "magnetocrystalline anisotropy and orbital moments", "method": {"name": "r²SCAN with spin–orbit coupling, in the projected form, by second variation, summed by tetrahedra, without the spins' canting", "program": "dft", "known_error": "On 20 ferromagnetic metals in our tests, given their measured structures and orders, it had the measured easy direction for 16 and the anisotropy constant within a factor of two for 10, but another order can reverse its sign. r²SCAN has no unique form for spins that can tilt. On 60 random magnets with small cells, in the DFT code but with smearing, older PAW data and coarser k-meshes, the spin–orbit part in its multicollinear form, which we trust less, differed from the projected form's by a median of 21%, and had the other sign for 6."}, "notes": ["The anisotropy field is 2K/M, the magnetic hardness is √(K/μ₀M²), and the bound on the energy product is for a coercivity as large as that field.", "The anisotropy is for 0 K, and includes the dipolar energy. We haven't tested the orbital moments against measurements.", "An element's sites are numbered as they come in the structure.", "The remaining notes are on the crystal's structure and ground state.", "Without a U, r²SCAN can turn an insulating sulfide or selenide with moments into a metal, as r²SCAN did GaV₄S₈ in our tests, though most such metals had no gap in HSE06 either.", "r²SCAN can give a metal moments that are too large, or that the real one lacks, and can choose the wrong order."], "structure": {"cell": {"a": 6.891, "b": 6.976, "c": 9.71}, "sites": [["Ni", "4a", 0, 0, 0], ["Mn", "4c", 0.25, 0.25, 0.25], ["Pd", "4e", 0, 0.25, 0.6257], ["S", "8h", 0, 0.0217, 0.2347], ["S", "8i", 0.2233, 0.25, 0.0103]], "relaxed_in": "r²SCAN", "starting_structure": "a calculated one from the Alexandria database"}, "values": {"anisotropy_constant_MJ_per_m3": 0.084, "anisotropy_energy_meV_per_magnetic_atom": 0.061, "easy_axis": "c", "hard_axis": "b", "direction_is_clear_of_the_k_point_error": true, "anisotropy_field_T": 0.9, "magnetic_hardness_parameter": 1.39, "bound_on_the_energy_product_kJ_per_m3": 11, "spin_magnetisation_T": 0.23, "orbital_moments_μB": {"spins along c": {"Ni": 0.03, "Mn": 0.007, "Pd": 0.002, "S2": 0.002}, "spins along a": {"Ni": 0.021, "Mn": 0.005, "Pd": -0.002, "S2": -0.001}}}, "ground_state": {"method": "r²SCAN", "program": "dft", "energy_above_hull_meV_per_atom": 73, "magnetic_order": "ferrimagnetic"}, "notes_on_the_results": {"notes": ["Spin–orbit coupling is added to the collinear state by second variation. In r²SCAN the spin moments within atomic spheres are Ni −0.51, Mn 2.99, Pd −0.07, S1 −0.06, S2 −0.06 μB. The magnetic atoms are taken to be those of Mn.", "The easiest direction is c. Spins along a cost 0.061 meV per magnetic atom more, and along b, the hardest, 0.131. The barrier between the first two is K = 0.084 MJ/m³, to within about 0.018 from the k-points and how they are summed.", "In meV per magnetic atom, the energy along a less that along c is made of +0.122 from spin–orbit coupling in second variation with smearing, −0.024 from removing the smearing and −0.036 from the dipolar fields between the atoms (without a sample's shape). Half the change in each element's spin–orbit energy is Ni +0.047, Mn +0.078, Pd +0.030, S −0.031. That splits what two elements cause together equally between them, and would add up to the first part if second order were exact.", "Orbital moments are means over a site's atoms, projected on orthogonalised (Löwdin) atomic orbitals, in second variation, and positive where parallel to the atom's spin.", "The dipolar part is summed over the spin density of the run without spin–orbit coupling. It leaves out each atom's field on itself, taking an atom to be all the points that lie nearest to it.", "In its projected form, r²SCAN sees the spin density only along the direction that is being tested, so a tilt of the spins away from that direction has no exchange field. Symmetry lets the spins cant when they lie along some of these directions. The projected form leaves out the energy of that canting, which can exceed the whole anisotropy, and reverse its sign.", "The finest k-mesh has 1,536 points. The directions' energies are summed on it by tetrahedra, which have no smearing but converge more slowly with the k-mesh. The density, the spin and orbital moments and the elements' shares have a Gaussian smearing of 0.1 eV. The PAW data and the cutoff, of 528 eV, are the defaults of the DFT code."]}, "run_times": {"this_property": ["r²SCAN single point (14 atoms, 192 k-points, spin-polarised): 89 s on 4 vCPUs (Intel Xeon).", "NumPy and SciPy, dipolar sum over the spin density: 23 s on 4 vCPUs (Intel Xeon).", "r²SCAN single point with force-theorem magnetic anisotropy, continued from the converged state (14 atoms, 192 k-points, 1,536-point k-mesh for the non-self-consistent bands, spin-polarised): 11 min on 4 vCPUs (Intel Xeon).", "Together these used 50 vCPU-minutes."]}}